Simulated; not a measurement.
{"series": "Capture at the levels of Mo_Ga in wurtzite GaN", "what_changes": "the charge", "about": "These values are gathered from the members' own records, and the series may have further members that aren't given here. A pair of members is compared in the methods that have both. The methods disagree on it if two put it in opposite orders, each by more than any stated margin, and it's otherwise too close to tell if one is within that margin. Signs are counted likewise. A percentage is null where the mean size is within the margin. Agreement between methods doesn't show that they're right.", "quantities": [{"quantity": "the level above the valence band, in eV", "methods_and_checks": ["DFT, in supercells of 120 to 224 sites, with the screened hybrid HSE06, r²SCAN with 1/ε∞ of exact exchange (DD-r²SCAN), the middle-range hybrid HISS and plain r²SCAN. Each has its own band edges and its own curves, along the line between the two charges' minima. A small v is a vacancy. HSE06's levels passed their lab check, missing 55 measured ones, mostly in Si, Ge and GaN, by 0.13 eV on average (10% of the gap), while HISS's and r²SCAN's failed it. HSE06's differences within a host missed by 0.14 eV, nearly their own mean size, its only three in oxides were about 0.4 eV too shallow, and no gate oxide or silicon nitride was checked."], "members": [{"member": "(+3/+2)", "HSE06": 0.85, "DD-r²SCAN": 1.01, "HISS": 0.97, "r²SCAN": 0.46}, {"member": "(+2/+1)", "HSE06": 1.26, "DD-r²SCAN": 1.37, "HISS": 1.38, "r²SCAN": 0.83}], "agreement": {"margin": 0.03, "all methods": {"on_each_member's_sign": {"disagree": 0}, "on_each_pair's_order": {"disagree": 0}}, "DD-r²SCAN against HSE06": {"on_each_member's_sign": {"disagree": 0}, "on_each_pair's_order": {"disagree": 0}, "mean_difference": 0.135, "mean_absolute_difference_as_percent_of_the_mean_size": 12.8, "mean_absolute_difference_in_changes_between_members_as_percent_of_their_mean_size": 12.2}, "HISS against HSE06": {"on_each_member's_sign": {"disagree": 0}, "on_each_pair's_order": {"disagree": 0}, "mean_difference": 0.12, "mean_absolute_difference_as_percent_of_the_mean_size": 11.4, "mean_absolute_difference_in_changes_between_members_as_percent_of_their_mean_size": 0.0}, "r²SCAN against HSE06": {"on_each_member's_sign": {"disagree": 0}, "on_each_pair's_order": {"disagree": 0}, "mean_difference": -0.41, "mean_absolute_difference_as_percent_of_the_mean_size": 38.9, "mean_absolute_difference_in_changes_between_members_as_percent_of_their_mean_size": 9.8}}}, {"quantity": "the mean of the two charges' relaxation energies, in eV", "methods_and_checks": ["DFT, in supercells of 120 to 224 sites, with the screened hybrid HSE06, r²SCAN with 1/ε∞ of exact exchange (DD-r²SCAN), the middle-range hybrid HISS and plain r²SCAN. Each has its own band edges and its own curves, along the line between the two charges' minima. A small v is a vacancy. These missed their lab check: 20 in HSE06, mostly in GaN, were too large by 0.17 eV on average (53% of their mean), as an offset and not a factor, though changes within a host were good to 28%."], "members": [{"member": "(+3/+2)", "HSE06": 0.63, "DD-r²SCAN": 0.65, "HISS": 0.72, "r²SCAN": 0.55}, {"member": "(+2/+1)", "HSE06": 0.63, "DD-r²SCAN": 0.65, "HISS": 0.71, "r²SCAN": 0.57}], "agreement": {"margin": 0.03, "all methods": {"on_each_member's_sign": {"disagree": 0}, "on_each_pair's_order": {"agree": 0, "disagree": 0}}, "DD-r²SCAN against HSE06": {"on_each_member's_sign": {"disagree": 0}, "on_each_pair's_order": {"agree": 0, "disagree": 0}, "mean_difference": 0.02, "mean_absolute_difference_as_percent_of_the_mean_size": 3.2, "mean_absolute_difference_in_changes_between_members_as_percent_of_their_mean_size": null}, "HISS against HSE06": {"on_each_member's_sign": {"disagree": 0}, "on_each_pair's_order": {"agree": 0, "disagree": 0}, "mean_difference": 0.085, "mean_absolute_difference_as_percent_of_the_mean_size": 13.5, "mean_absolute_difference_in_changes_between_members_as_percent_of_their_mean_size": null}, "r²SCAN against HSE06": {"on_each_member's_sign": {"disagree": 0}, "on_each_pair's_order": {"agree": 0, "disagree": 0}, "mean_difference": -0.07, "mean_absolute_difference_as_percent_of_the_mean_size": 11.1, "mean_absolute_difference_in_changes_between_members_as_percent_of_their_mean_size": null}}}, {"quantity": "the classical barrier to capturing an electron, in eV, where the level is in the gap and the curves give one under 2.5", "methods_and_checks": ["DFT, in supercells of 120 to 224 sites, with the screened hybrid HSE06, r²SCAN with 1/ε∞ of exact exchange (DD-r²SCAN), the middle-range hybrid HISS and plain r²SCAN. Each has its own band edges and its own curves, along the line between the two charges' minima. A small v is a vacancy. These missed their lab check: half of 16 in HSE06 were 0.12 to 2.3 eV where the measured activation energy is under 0.09, so a high one doesn't show that the real capture is slow."], "members": [{"member": "(+3/+2)", "note": "HSE06's, DD-r²SCAN's, HISS's and r²SCAN's rest on an extended curve."}, {"member": "(+2/+1)"}]}, {"quantity": "the classical barrier to capturing a hole, in eV, where the level is in the gap and the curves give one under 2.5", "methods_and_checks": ["DFT, in supercells of 120 to 224 sites, with the screened hybrid HSE06, r²SCAN with 1/ε∞ of exact exchange (DD-r²SCAN), the middle-range hybrid HISS and plain r²SCAN. Each has its own band edges and its own curves, along the line between the two charges' minima. A small v is a vacancy. These missed their lab check: half of 16 in HSE06 were 0.12 to 2.3 eV where the measured activation energy is under 0.09, so a high one doesn't show that the real capture is slow."], "members": [{"member": "(+3/+2)", "HSE06": 0.02, "DD-r²SCAN": 0.06, "HISS": 0.02, "r²SCAN": 0.0}, {"member": "(+2/+1)", "note": "HSE06's, DD-r²SCAN's and HISS's rest on an extended curve.", "r²SCAN": 0.03}]}]}